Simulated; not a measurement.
{"material": "amorphous SiO₂/largely crystalline HfO₂ with an oxide layer of 75% Tl and 25% La", "family": "dipole layers between amorphous silica and largely crystalline hafnia", "design": {"dopant": "Tl", "codopant": "La", "share": 25}, "added_cations_1e14_per_cm2": {"La": 1.81, "Tl": 5.44}, "method": "Learned potentials made this structure. NEP89 quenched the two films, and PET-MAD relaxed them, and then, with every mass set to 25 u, melted the middle of the stack at 5000 K, held it at 3200 K for 4.5 ps, cooled it to 1400 K in 9 ps and then to 100 K, and relaxed it. r²SCAN at 500 eV (PAW, Γ point, dipole correction) then relaxed it for up to 12 steps, towards 0.12 eV/Å. Atoms tagged 0 stayed where the potentials put them, and those tagged 2 moved as one body. The undoped stacks' and crystalline oxides' values were calculated beforehand in the DFT code, with the same PAW files. A threshold shift is the vacuum step of a blank, which is the same stack with a layer of HfO₂, less this stack's.", "check_against_measurements": "This method missed its check: for six elements, differences between mean shifts were 0.32 V off, where 0.25 was allowed and predicting no change gives 0.44. That supports a large change's direction, and not its size. The other quantities are unchecked. No measured shift was compared for Tl.", "limits": "There is no silicon channel, gate metal or fixed charge, and the layer was put at the interface by hand. The potentials have no explicit long-range electrostatics. PET-MAD's energies favour large dipoles more than r²SCAN's do, so it probably exaggerates differences between layers. The slab's free faces can set its gap. The melt's height is fixed by an assumed volume for each oxide, which the added thickness mostly repeats.", "note": "This is one small glass. Its step scatters from glass to glass by 0.6 to 1.2 V, depending on the layer, so only the mean of many is a prediction. A state's shares are as the DFT code divides it among the atoms, and another division would give other shares.", "zero_of_the_shifts": "The blank only adds HfO₂ to HfO₂, which should shift nothing, yet its vacuum step lies 0.26 ± 0.05 V from that of the stack with no layer, for an unknown cause. So the zero of these shifts is unsure by about that much, and those from the blank were mostly more negative than the measured ones.", "threshold_shift_of_all_cells_V": {"mean": -1.09, "standard_error": 0.087, "cells": 125, "mean_from_the_stack_with_no_layer": -0.82}, "r2SCAN": {"vacuum_step_hafnia_less_silica_eV": 2.287, "slab_gap_eV": 1.796, "highest_filled_state_shares": {"O": 0.96, "Si": 0.0, "Hf": 0.04, "Tl": 0.0, "La": 0.0}, "lowest_empty_state_shares": {"O": 0.47, "Si": 0.11, "Hf": 0.0, "Tl": 0.42, "La": 0.0}, "threshold_shift_V": -4.109, "largest_force_left_eV_per_angstrom": 0.233, "dopants": {"La": {"effective_coordination_number": 5.79, "oxygen_bond_angstrom": 2.502, "share_of_its_oxygens_on_Si": 0.0, "share_of_its_oxygens_on_Hf": 1.0}, "Tl": {"effective_coordination_number": 4.28, "oxygen_bond_angstrom": 2.669, "share_of_its_oxygens_on_Si": 0.48, "share_of_its_oxygens_on_Hf": 0.56}}, "Si_O_Si_bridges": 47, "oxygens_on_one_Si": 2, "O_O_bonds": 0}, "structure_from_the_learned_potentials": {"cell_angstrom": [10.5, 10.5, 29.0], "elements": "O O Si O O O O O O Si Si Si Si O O Si O Si O O O Si Si O O Si O O Si O O O O Si O Si Si O O Si O O O O O O O O Si O O O Si O O O O Si Si Si Si O Si Si O O O O O Si O O Hf O O Hf O Hf Hf O O O Hf Hf O O Hf O Hf O Hf O O O Hf O Hf O O O O O Hf O O O O O O O O O O O O O O O O Hf O O Hf Hf O O O Hf O O Hf Hf O O O Hf O O Hf Hf O Hf Hf Hf O Tl O Tl Tl Tl O La Tl O Tl O La O", "tags": "11001001010010001110111011101010100111100110100101100101011000010011101021212121212121112222221211111221222211121111211111121122221122221221212211111111111111", "positions_angstrom": [[3.727, 3.423, 15.026], [4.291, 8.521, 9.771], [0.344, 5.976, 6.112], [9.718, 9.804, 5.301], [4.929, 4.44, 10.387], [4.152, 6.838, 7.799], [7.251, 0.693, 5.185], [8.951, 4.423, 10.905], [0.529, 8.757, 7.42], [6.824, 9.854, 11.269], [0.458, 9.596, 8.792], [3.5, 6.407, 6.372], [5.35, 5.363, 11.648], [6.832, 5.11, 6.662], [0.654, 3.058, 7.844], [5.507, 4.121, 6.531], [6.869, 10.222, 9.694], [9.525, 8.62, 11.114], [7.853, 5.765, 9.0], [6.113, 8.684, 7.805], [1.749, 2.587, 10.131], [5.401, 3.118, 9.567], [8.219, 5.822, 10.58], [4.323, 5.068, 5.915], [0.394, 9.017, 11.933], [1.845, 9.49, 11.325], [7.703, 0.827, 14.462], [5.189, 3.599, 8.039], [0.507, 2.101, 9.156], [5.562, 2.706, 5.659], [4.32, 1.969, 10.056], [8.28, 10.356, 7.388], [6.363, 0.63, 12.085], [6.818, 10.139, 8.072], [4.544, 0.043, 5.269], [2.99, 1.946, 11.034], [4.412, 3.242, 13.605], [5.804, 8.693, 11.779], [9.63, 9.206, 9.612], [5.759, 1.071, 5.822], [3.595, 9.379, 7.419], [4.284, 6.568, 11.53], [6.965, 2.813, 9.945], [9.48, 6.137, 7.042], [3.363, 2.689, 12.418], [8.721, 3.647, 7.393], [3.735, 7.748, 5.41], [1.697, 9.134, 9.744], [0.486, 8.895, 5.785], [9.602, 2.131, 9.991], [9.239, 7.018, 11.014], [1.92, 6.02, 6.59], [4.563, 8.34, 8.223], [8.139, 2.416, 12.3], [1.916, 9.595, 5.341], [4.981, 4.634, 12.997], [0.292, 7.362, 5.216], [4.376, 8.146, 11.323], [7.057, 1.57, 13.22], [8.717, 0.44, 5.917], [3.476, 9.358, 5.791], [0.119, 4.393, 5.634], [10.071, 3.192, 6.628], [8.389, 2.898, 10.782], [9.642, 1.796, 5.915], [0.574, 0.648, 8.416], [3.036, 8.677, 12.045], [2.317, 0.526, 11.451], [6.858, 5.909, 11.456], [8.234, 5.179, 7.529], [8.28, 9.367, 11.788], [5.866, 0.78, 7.418], [6.596, 5.922, 22.288], [9.928, 0.964, 20.093], [4.847, 7.036, 21.997], [0.318, 6.904, 16.572], [6.595, 4.549, 23.76], [4.753, 1.149, 19.271], [1.349, 3.259, 23.388], [2.573, 4.581, 17.53], [3.098, 4.55, 23.759], [8.274, 8.349, 19.05], [8.347, 8.509, 23.384], [6.34, 8.41, 17.95], [1.35, 9.764, 21.802], [1.629, 7.025, 18.143], [8.346, 2.296, 19.836], [4.697, 7.057, 18.429], [3.096, 5.922, 22.286], [3.096, 9.799, 23.76], [10.097, 0.676, 22.284], [10.097, 4.552, 23.761], [3.097, 2.109, 23.815], [6.597, 7.359, 23.813], [7.637, 5.205, 16.06], [1.348, 4.513, 21.804], [3.915, 3.202, 17.13], [0.891, 9.617, 18.978], [6.605, 1.31, 20.142], [5.744, 2.346, 13.762], [5.318, 4.688, 17.348], [8.345, 4.514, 21.805], [8.347, 3.258, 23.388], [10.049, 5.469, 17.792], [10.097, 2.111, 23.812], [3.096, 7.358, 23.811], [4.847, 1.787, 21.998], [10.097, 7.362, 23.812], [0.253, 0.884, 17.26], [10.212, 5.998, 20.211], [7.876, 3.212, 15.995], [8.345, 9.763, 21.8], [8.393, 1.301, 18.122], [7.534, 9.814, 16.945], [4.956, 9.717, 18.692], [3.015, 0.602, 20.154], [8.346, 7.038, 21.997], [3.039, 5.812, 20.126], [4.459, 3.19, 19.202], [7.3, 1.352, 16.467], [2.985, 1.496, 17.776], [6.582, 5.948, 20.151], [9.424, 9.832, 18.267], [6.597, 0.673, 22.288], [9.329, 6.014, 15.251], [8.106, 4.045, 19.005], [10.096, 9.802, 23.754], [1.348, 8.509, 23.384], [4.847, 9.76, 21.803], [1.348, 1.79, 21.997], [8.447, 6.018, 19.244], [1.293, 1.205, 18.99], [4.848, 4.511, 21.802], [6.598, 2.109, 23.814], [6.598, 9.8, 23.759], [4.848, 8.506, 23.386], [0.784, 3.165, 19.092], [8.347, 1.79, 21.996], [3.097, 0.673, 22.288], [1.258, 5.108, 19.155], [1.347, 7.039, 21.996], [4.884, 5.218, 19.384], [10.096, 5.924, 22.288], [4.848, 3.258, 23.386], [1.778, 6.69, 15.247], [0.131, 3.188, 16.365], [7.422, 6.561, 17.516], [0.602, 5.418, 13.6], [3.867, 10.253, 15.944], [7.472, 8.293, 14.675], [5.359, 8.369, 16.162], [4.136, 6.39, 16.118], [2.304, 5.489, 9.693], [5.477, 1.606, 17.155], [0.403, 10.386, 15.096], [6.237, 5.902, 14.982], [2.734, 8.438, 19.628], [10.055, 8.725, 16.653]]}, "structure_after_r2SCAN": {"cell_angstrom": [10.5, 10.5, 29.0], "elements": "O O Si O O O O O O Si Si Si Si O O Si O Si O O O Si Si O O Si O O Si O O O O Si O Si Si O O Si O O O O O O O O Si O O O Si O O O O Si Si Si Si O Si Si O O O O O Si O O Hf O O Hf O Hf Hf O O O Hf Hf O O Hf O Hf O Hf O O O Hf O Hf O O O O O Hf O O O O O O O O O O O O O O O O Hf O O Hf Hf O O O Hf O O Hf Hf O O O Hf O O Hf Hf O Hf Hf Hf O Tl O Tl Tl Tl O La Tl O Tl O La O", "tags": "11001001010010001110111011101010100111100110100101100101011000010011101021212121212121112222221211111221222211121111211111121122221122221221212211111111111111", "positions_angstrom": [[3.922, 3.327, 14.997], [4.311, 8.729, 9.732], [0.344, 5.976, 6.112], [9.718, 9.804, 5.301], [5.027, 4.28, 10.503], [4.152, 6.838, 7.799], [7.251, 0.693, 5.185], [8.941, 4.408, 10.856], [0.529, 8.757, 7.42], [6.793, 9.869, 11.266], [0.458, 9.596, 8.792], [3.5, 6.407, 6.372], [5.296, 5.392, 11.614], [6.832, 5.11, 6.662], [0.654, 3.058, 7.844], [5.507, 4.121, 6.531], [6.873, 10.229, 9.684], [9.501, 8.631, 11.112], [7.844, 5.769, 8.997], [6.113, 8.684, 7.805], [1.775, 2.537, 10.133], [5.424, 3.057, 9.554], [8.182, 5.811, 10.596], [4.323, 5.068, 5.915], [0.385, 9.009, 11.911], [1.851, 9.467, 11.326], [7.532, 0.901, 14.383], [5.189, 3.599, 8.039], [0.551, 2.099, 9.143], [5.562, 2.706, 5.659], [4.341, 1.895, 10.005], [8.28, 10.356, 7.388], [6.266, 0.643, 12.048], [6.818, 10.139, 8.072], [4.544, 0.043, 5.269], [3.036, 1.909, 11.015], [4.422, 3.38, 13.499], [5.8, 8.674, 11.754], [9.628, 9.179, 9.592], [5.759, 1.071, 5.822], [3.595, 9.379, 7.419], [4.33, 6.587, 11.137], [7.013, 2.745, 9.831], [9.48, 6.137, 7.042], [3.37, 2.712, 12.373], [8.721, 3.647, 7.393], [3.735, 7.748, 5.41], [1.694, 9.151, 9.737], [0.486, 8.895, 5.785], [9.636, 2.14, 9.918], [9.195, 7.023, 11.013], [1.92, 6.02, 6.59], [4.563, 8.34, 8.223], [8.249, 2.271, 12.171], [1.916, 9.595, 5.341], [4.599, 4.937, 12.989], [0.292, 7.362, 5.216], [4.379, 8.171, 11.224], [7.035, 1.646, 13.088], [8.717, 0.44, 5.917], [3.476, 9.358, 5.791], [0.119, 4.393, 5.634], [10.071, 3.192, 6.628], [8.41, 2.867, 10.694], [9.642, 1.796, 5.915], [0.574, 0.648, 8.416], [3.017, 8.575, 11.996], [2.403, 0.478, 11.45], [6.843, 5.872, 11.497], [8.234, 5.179, 7.529], [8.267, 9.418, 11.754], [5.866, 0.78, 7.418], [7.042, 6.126, 22.185], [10.367, 1.154, 19.984], [5.293, 7.24, 21.894], [0.691, 7.057, 16.548], [7.04, 4.753, 23.658], [5.205, 1.284, 19.219], [1.794, 3.463, 23.286], [3.154, 4.802, 17.538], [3.543, 4.754, 23.656], [8.724, 8.476, 18.941], [8.793, 8.713, 23.281], [6.775, 8.5, 17.871], [1.795, 9.968, 21.699], [2.071, 7.215, 18.032], [8.772, 2.456, 19.73], [5.153, 7.156, 18.297], [3.541, 6.126, 22.183], [3.542, 10.003, 23.657], [10.543, 0.88, 22.181], [10.542, 4.756, 23.658], [3.543, 2.313, 23.712], [7.043, 7.563, 23.71], [7.747, 5.209, 16.049], [1.794, 4.717, 21.702], [4.347, 3.319, 17.07], [1.312, 9.794, 18.876], [7.056, 1.436, 20.038], [5.912, 2.778, 13.314], [5.85, 4.775, 17.149], [8.791, 4.718, 21.703], [8.793, 3.462, 23.285], [10.558, 5.578, 17.756], [10.543, 2.315, 23.71], [3.542, 7.562, 23.708], [5.293, 1.991, 21.895], [10.543, 7.566, 23.709], [0.699, 1.07, 17.183], [10.656, 6.197, 20.117], [8.253, 3.264, 15.82], [8.791, 9.967, 21.697], [8.827, 1.471, 18.012], [7.98, 9.939, 16.871], [5.344, 9.864, 18.53], [3.446, 0.774, 20.062], [8.792, 7.242, 21.894], [3.492, 6.008, 20.046], [4.974, 3.337, 19.105], [7.664, 1.443, 16.387], [3.404, 1.673, 17.714], [7.008, 6.126, 20.04], [9.831, 10.002, 18.187], [7.042, 0.877, 22.185], [9.597, 6.098, 15.312], [8.515, 4.195, 18.865], [10.542, 10.006, 23.651], [1.794, 8.713, 23.282], [5.292, 9.964, 21.7], [1.794, 1.994, 21.894], [8.878, 6.158, 19.165], [1.729, 1.37, 18.947], [5.294, 4.715, 21.7], [7.043, 2.313, 23.711], [7.043, 10.004, 23.656], [5.293, 8.71, 23.284], [1.253, 3.344, 18.979], [8.792, 1.994, 21.894], [3.542, 0.877, 22.186], [1.706, 5.284, 19.116], [1.792, 7.243, 21.893], [5.303, 5.361, 19.325], [10.542, 6.128, 22.186], [5.294, 3.462, 23.283], [2.064, 6.701, 15.171], [0.454, 3.351, 16.394], [7.863, 6.686, 17.417], [0.633, 5.371, 13.844], [4.287, 10.299, 16.073], [7.963, 8.327, 14.654], [5.874, 8.439, 16.065], [4.47, 6.538, 16.053], [1.576, 5.429, 10.872], [5.883, 1.729, 17.102], [1.005, 10.549, 15.104], [6.515, 5.944, 14.811], [3.106, 8.622, 19.616], [10.505, 8.912, 16.567]]}, "run_times": ["melt and quench of 2 cells with the learned potential PET-MAD, 64 runs (158 atoms): 2,806 to 4,915 s each on 4 vCPUs (AMD EPYC, Intel Xeon).", "r²SCAN relaxation, 125 runs (158 atoms): 82 to 870 s each on 16 vCPUs (AMD EPYC, Intel Xeon).", "HSE06 single point, 4 runs (158 atoms): 416 to 994 s each on 16 vCPUs (AMD EPYC, Intel Xeon)."]}